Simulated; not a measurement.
{"formula": "BaNb7O9", "space_group": "P4/mmm", "property": "phonon-limited electrical resistivity", "method": {"name": "Harmonic phonons and their coupling to the electrons by linear response in r²SCAN, without spin–orbit coupling, and then the Boltzmann equation, whose result our own script scales to the converged plasma energy", "program": "dft", "known_error": "In our tests it gave 0.35 to 1.6 times the measured resistivities of 37 compounds, and typically 0.85 times."}, "notes": ["The mesh of phonons stands for a supercell 12 Å wide. The electrons' smearing of 0.4 eV, with which the phonons were calculated, can hide a weak charge-density wave. For the sums over the Fermi surface, the phonons and their coupling were interpolated onto a much denser mesh.", "The resistivity that is given without an axis is the inverse of the conductivity's mean over directions, the mean free path is a mean too, and the plasma energy a root mean square.", "In our tests on 20 superconductors, λ in r²SCAN was typically 1.5 times the value inferred from experiment."], "caution": "Some of these results are doubtful; see the notes after them.", "structure": {"cell": {"a": 4.201, "c": 12.443}, "sites": [["Ba", "1a", 0, 0, 0], ["Nb", "1d", 0.5, 0.5, 0.5], ["Nb", "2h", 0.5, 0.5, 0.1684], ["Nb", "4i", 0, 0.5, 0.3285], ["O", "1c", 0.5, 0.5, 0], ["O", "2e", 0, 0.5, 0.5], ["O", "2g", 0, 0, 0.3345], ["O", "4i", 0, 0.5, 0.1608]], "relaxed_in": "r²SCAN", "starting_structure": "a measured one from the Crystallography Open Database"}, "values": {"resistivity_300K_microohm_cm": 36, "resistivity_by_axis_300K_microohm_cm": {"a": 27, "c": 110}, "resistivity_rise_300K_percent_per_K": 0.41, "resistivity_77K_microohm_cm": 3.3, "resistivity_of_8nm_wire_along_best_of_three_axes_300K_microohm_cm": 48, "current_weighted_mean_free_path_300K_nm": 9.0, "drude_lifetime_300K_fs": 16, "electronic_thermal_conductivity_by_wiedemann_franz_300K_W_per_m_K": 20, "plasma_energy_eV": 3.0, "plasma_energy_by_axis_eV": {"a": 3.5, "c": 1.5}, "root_mean_square_fermi_speed_1e6_m_per_s": 0.46, "states_of_both_spins_at_fermi_level_per_eV_per_atom": 0.2, "electron_phonon_coupling_lambda": 0.3, "transport_electron_phonon_coupling": 0.33, "phonon_energy_below_which_half_of_the_transport_coupling_lies_meV": 26, "phonon_energy_below_which_half_of_the_resistivity_at_77K_lies_meV": 22}, "ground_state": {"method": "r²SCAN", "program": "dft", "energy_above_hull_meV_per_atom": 0, "magnetic_order": "none"}, "notes_on_the_results": {"notes": ["In μΩ cm, the resistivity is 1207 times the transport coupling, λ_tr, over the square of the plasma energy in eV, times 0.88 for how fully 300 K excites the phonons, and times 0.91 for the rest: the current favours the states that scatter least, and the bands change within kT of the Fermi level. The rise with temperature and the value at 77 K are by Ziman's formula, which at 77 K lay 10 to 80% above the full Boltzmann equation in our tests.", "The wire is a square one along a, the best of three directions at right angles, whose walls scatter every electron diffusely. Wires in other directions may differ: in our two tests on cubic metals, they gave up to 7% more in NiAl, and about twice as much in ReO₃.", "The mean free path isn't scaled to the converged plasma energy, and its convergence with the mesh for the Fermi surface wasn't checked. With an eighth of the points on the mesh for the Fermi surface, the resistivity comes out 1% lower, and changes by up to 6% along single directions, and the wire's differs by 3%. That is usually mostly the coarser mesh's own error, and no error bar. The full mesh's density of states is within 3% of the converged one. The phonons' own mesh wasn't refined. The phonons were calculated directly at none of the wavevectors that would double the primitive cell, so an instability there could be missed."]}, "run_times": {"this_property": ["r²SCAN single point, 2 runs (17 atoms): 7 s (50 k-points) and 30 s (392 k-points) on 4 vCPUs (AMD EPYC).", "r²SCAN relaxation (17 atoms, 243 k-points, 5 steps): 9 s on 16 vCPUs (AMD EPYC).", "r²SCAN DFPT electron–phonon coupling with its ground state, Boltzmann resistivity and Eliashberg equations (17 atoms, 243 k-points, 9-point q-mesh, 4,608-point fine k- and q-mesh): 2.9 h on 60 vCPUs (Intel Xeon).", "Together these used 177 vCPU-hours."]}}